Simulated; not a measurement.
{"formula": "Ag2TeO3", "space_group": "P2_1/c", "property": "orbital make-up of the electronic states", "method": {"name": "r²SCAN, with Löwdin's projections of the states", "program": "our DFT code", "known_error": "In our tests on 61 crystals, our DFT code and VASP agreed within 0.05 eV on a centre and 1 point on a share nine times in ten, but another choice of orbitals often changes a share by 10 to 60% of itself, and typically moves a centre by 0.1 eV, or by 0.3 for an early metal's d and 0.7 for a metal's p."}, "notes": ["Our DFT code projects the states on free atoms' orbitals, made orthogonal by Löwdin's method, and our own script averages over energy, so counts and shares are approximate.", "A shell's centre is the mean energy of the middle 80% of its filled states, over all its element's atoms, and its marks are the means around their 10% and 90% points. Its count includes its share of the bonds, so a formally empty shell has one too.", "What a shell has below the lowest energy that is counted, as in the 2s bands of N, O and F, is left out, so its count can be short.", "Energies are from the valence-band top, and states are counted down to −12 eV, or −17 for Te 5s. A shell may have gaps between its marks, so its centre is a mean and needn't be a level. Weight in a distant band can pull a mark far out, and the centre too.", "The shares of the highest filled and the lowest empty state are means over any states that are degenerate with them. Those within 0.3 eV can differ, since a flatter band nearby can outweigh that state.", "These states are calculated without spin–orbit coupling, which would split Te 5p.", "The remaining notes are on the crystal's structure and ground state.", "r²SCAN puts Cu's and Ag's filled d levels too high, so such a compound's gap is typically 0.8 to 1.5 eV too narrow, and can close."], "caution": "Some of these results are doubtful; see the notes after them.", "structure": {"cell": {"a": 4.912, "b": 10.467, "c": 7.149, "beta": 93.43}, "sites": [["Ag", "4e", 0.2635, 0.0737, 0.3861], ["Ag", "4e", 0.2625, 0.7521, 0.8867], ["Te", "4e", 0.2427, 0.0978, 0.8642], ["O", "4e", 0.1409, 0.611, 0.6277], ["O", "4e", 0.2424, 0.531, 0.1799], ["O", "4e", 0.2753, 0.2377, 0.6997]], "relaxed_in": "r²SCAN", "starting_structure": "a measured one from the Crystallography Open Database"}, "values": {"filled_shells": {"Ag 4d": {"electrons_per_atom": 9.9, "centre_eV": -1.98, "lower_mark_eV": -3.6, "upper_mark_eV": -0.8}, "Te 5s": {"electrons_per_atom": 1.3, "centre_eV": -8.81, "lower_mark_eV": -10.6, "upper_mark_eV": -1.8}, "Te 5p": {"electrons_per_atom": 2.0, "centre_eV": -4.76, "lower_mark_eV": -6.5, "upper_mark_eV": -1.4}, "O 2p": {"electrons_per_atom": 5.0, "centre_eV": -3.43, "lower_mark_eV": -6.1, "upper_mark_eV": -0.8}}, "shares_within_0.3_eV_of_the_valence_band_top_percent": {"Ag 4d": 51, "O 2p": 45, "Te 5p": 1, "Te 5s": 1, "the rest": 2}, "shares_within_0.3_eV_of_the_conduction_band_bottom_percent": {"O 2p": 16, "Te 5p": 13, "Ag 4d": 5, "Te 5s": 2, "the rest": 64}, "shares_of_the_highest_filled_state_percent": {"Ag 4d": 50, "O 2p": 48, "Te 5p": 1, "the rest": 2}, "shares_of_the_lowest_empty_state_percent": {"Te 5p": 12, "O 2p": 11, "Ag 4d": 5, "Te 5s": 4, "the rest": 68}}, "ground_state": {"method": "r²SCAN", "program": "our DFT code", "energy_above_hull_meV_per_atom": 32, "magnetic_order": "none"}, "notes_on_the_results": {"notes": ["The rest of the states lies in shells that aren't named, such as most elements' outer s, or in no orbital, as between the atoms. At the conduction-band bottom it is so large that the named shells are a poor description. Most metals' empty p shells aren't projected on, so their neighbours' counts and shares take in part of that weight."]}, "run_times": {"this_property": ["Our DFT code, r²SCAN single point with density of states (24 atoms, 60 k-points, 576-point k-mesh for the density of states): 43 s on 16 vCPUs (AMD EPYC)."]}}